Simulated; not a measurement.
{"material": "amorphous Ga₁₄Sb₆Te₄₆.₄Se₃₃.₆", "family": "chalcogenide glasses", "design": {"Ge": 0, "As": 0, "Sb": 6, "Si": 0, "Ga": 14, "chalcogens": {"Te": 58, "Se": 42}}, "nominal_atomic_percent": {"Ga": 14, "Sb": 6, "Te": 46.4, "Se": 33.6}, "method": "One small cell of this glass, which a learned potential quenched from the melt. r²SCAN-D3 in the DFT code relaxed the atoms without spin, in a cell whose volume the potential had set, and HSE06 was run on the result. A gap lies between a cell's highest filled and lowest empty levels at Γ. The gap without tail states leaves about four orbitals per hundred atoms out of each band. The formation energy is from the elements' crystals, with no correction. The quench is many orders of magnitude faster than any real melt's, and the glass has no hydrogen or pores, so a deposited film may be denser or lighter. This composition may crystallise or unmix when it is really melted. In tests r²SCAN-D3 lowered the potential's resting cells by 20 to 75 meV/atom, so the potential's structures are approximate. No glass with Sb and without Ge was compared with measurements. In such selenides this potential has given Sb four Se at 2.72 Å, where measured Ge–Ga–Sb–Se glasses have three at 2.58 Å, so this network may be its artefact.", "check_against_measurements": "None of these values has been checked against measurements.", "atoms_in_the_cell": {"Ga": 11, "Sb": 5, "Se": 27, "Te": 37}, "shows_crystalline_order": false, "formation_energy_ev_per_atom": -0.149, "r2scan_gap_ev": 0.469, "r2scan_gap_without_tail_states_ev": 1.049, "hse06_gap_ev": 0.698, "hse06_gap_without_tail_states_ev": 1.397, "relaxation": {"converged": true, "steps": 20, "energy_change_ev": -3.989, "largest_force_left_ev_per_angstrom": 0.04}, "structure_from_the_learned_potential": {"cubic_cell_side_angstrom": 13.73, "positions_angstrom": {"Ga": [[8.032, 4.391, 6.284], [12.087, 0.312, 11.387], [1.682, 0.966, 5.945], [7.511, 2.528, 9.173], [7.415, 13.69, 10.842], [11.802, 2.441, 0.98], [11.945, 13.683, 4.534], [10.036, 2.449, 12.199], [0.895, 5.431, 0.728], [0.708, 1.7, 2.602], [5.004, 10.219, 2.995]], "Sb": [[8.286, 5.102, 2.32], [11.879, 10.002, 2.726], [0.86, 6.069, 4.168], [3.103, 12.873, 0.94], [7.017, 7.557, 4.874]], "Se": [[4.561, 8.849, 1.073], [8.565, 8.233, 9.881], [9.617, 5.014, 4.573], [7.71, 0.232, 8.548], [11.04, 12.25, 10.177], [10.654, 0.146, 6.604], [10.688, 12.291, 3.05], [0.29, 12.787, 5.363], [4.013, 12.378, 3.306], [5.984, 5.744, 3.293], [0.873, 2.299, 7.842], [10.89, 0.486, 13.582], [2.745, 5.499, 6.197], [12.132, 2.188, 3.401], [2.24, 2.497, 4.197], [1.407, 6.515, 12.35], [10.586, 4.24, 13.705], [5.222, 13.077, 11.652], [6.682, 2.456, 5.612], [0.73, 13.128, 1.954], [11.492, 2.381, 10.352], [6.544, 6.153, 6.984], [2.654, 5.643, 2.326], [8.64, 12.032, 12.044], [10.663, 8.431, 4.603], [7.657, 2.291, 11.716], [9.225, 3.89, 8.309]], "Te": [[4.521, 8.832, 5.139], [12.176, 5.861, 9.751], [7.34, 12.097, 5.51], [1.161, 8.95, 4.119], [3.862, 0.913, 9.153], [2.096, 9.652, 0.537], [3.887, 13.445, 6.693], [10.989, 9.838, 6.64], [7.657, 2.365, 1.759], [6.533, 11.899, 13.551], [3.798, 2.788, 12.269], [12.485, 5.804, 6.773], [0.965, 4.723, 10.618], [8.01, 10.15, 7.373], [12.963, 10.825, 13.602], [11.552, 8.71, 12.555], [0.975, 0.064, 11.629], [4.149, 1.886, 1.104], [1.199, 11.497, 10.082], [2.99, 9.958, 11.578], [5.036, 3.41, 8.557], [0.471, 9.008, 6.864], [12.587, 6.451, 1.979], [7.428, 7.379, 13.619], [12.849, 8.559, 9.903], [12.439, 3.081, 6.792], [12.458, 12.718, 8.058], [2.554, 7.339, 7.886], [0.562, 2.825, 0.158], [7.63, 10.723, 3.104], [8.415, 1.294, 4.181], [5.149, 5.226, 12.757], [5.421, 10.465, 8.603], [9.143, 6.398, 11.628], [5.209, 6.013, 10.148], [6.222, 8.991, 10.789], [9.579, 9.206, 1.019]]}}, "structure_relaxed_by_dft": {"cubic_cell_side_angstrom": 13.73, "positions_angstrom": {"Ga": [[7.902, 4.276, 6.248], [12.382, 0.192, 11.179], [1.719, 1.269, 6.113], [7.555, 2.342, 9.084], [7.504, 13.471, 10.856], [12.059, 2.145, 0.79], [12.138, 13.64, 4.542], [10.321, 2.227, 11.984], [0.722, 5.358, 0.934], [0.876, 1.648, 2.683], [5.099, 10.593, 2.951]], "Sb": [[8.619, 5.323, 2.368], [11.795, 9.787, 2.892], [0.814, 6.644, 4.25], [2.762, 12.34, 1.067], [7.191, 7.683, 4.834]], "Se": [[4.565, 9.12, 1.152], [8.532, 8.557, 10.099], [9.612, 4.945, 4.702], [7.325, 0.046, 8.538], [11.379, 12.157, 9.961], [11.037, 0.272, 6.686], [10.9, 12.183, 3.139], [0.579, 12.982, 5.331], [3.741, 12.455, 3.417], [6.211, 6.023, 2.971], [0.628, 2.667, 7.759], [11.125, 0.249, 13.335], [2.724, 5.923, 6.109], [12.232, 2.065, 3.258], [2.457, 2.477, 4.198], [0.941, 6.634, 12.61], [10.613, 3.883, 13.712], [5.44, 12.917, 12.082], [6.535, 2.446, 5.415], [0.469, 13.163, 1.754], [11.932, 2.33, 10.271], [6.299, 6.056, 6.685], [2.499, 5.997, 2.419], [8.942, 11.739, 11.737], [10.767, 8.381, 4.904], [7.958, 2.073, 11.529], [9.13, 3.831, 8.226]], "Te": [[4.493, 8.696, 4.74], [12.298, 6.13, 9.797], [7.301, 12.218, 5.49], [1.002, 9.492, 4.041], [3.149, 1.478, 9.978], [1.867, 9.496, 0.845], [3.534, 0.103, 7.649], [10.564, 9.804, 6.982], [7.74, 2.615, 1.481], [6.847, 10.978, 12.962], [4.67, 3.053, 12.666], [12.296, 6.134, 7.012], [1.012, 4.977, 10.696], [7.755, 10.05, 7.141], [12.781, 10.085, 13.391], [11.421, 7.654, 13.415], [1.273, 13.482, 11.665], [4.889, 2.714, 1.618], [1.638, 11.207, 10.1], [3.159, 9.615, 11.77], [5.069, 3.394, 8.659], [0.093, 9.522, 7.352], [12.306, 6.332, 2.163], [7.223, 6.671, 13.39], [13.253, 8.94, 10.088], [12.243, 3.391, 6.601], [12.91, 12.735, 7.874], [2.366, 7.49, 7.978], [0.861, 2.821, 0.279], [7.619, 11.065, 2.985], [8.159, 1.262, 3.903], [4.591, 5.858, 12.348], [4.272, 9.627, 7.328], [8.686, 6.198, 11.185], [5.422, 6.025, 9.597], [6.095, 9.216, 10.704], [9.338, 8.852, 1.23]]}}, "run_times": ["a learned potential's quench at 0.5 K/ps in LAMMPS, 4 melts to a run, 4 runs (399 to 401 atoms): 6,125 to 7,529 s each on 4 vCPUs (AMD EPYC).", "a learned potential's quench of 6 small cells in LAMMPS (80 atoms): 233 s on 4 vCPUs (Intel Xeon).", "r²SCAN-D3 relaxation, 6 runs (80 to 81 atoms): 225 to 657 s each on 16 vCPUs (AMD EPYC, Intel Xeon).", "r²SCAN-D3 single point, 6 runs (80 to 81 atoms): 9 to 50 s each on 16 vCPUs (AMD EPYC, Intel Xeon).", "HSE06 single point, 6 runs (80 to 81 atoms): 36 to 103 s each on 16 vCPUs (AMD EPYC, Intel Xeon)."]}